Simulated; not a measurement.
{"formula": "Cu7P12S9Cl7", "space_group": "P6_3mc", "property": "band gap", "method": {"name": "HSE06, without phonons or spin–orbit coupling, but for the values that name the coupling", "program": "dft", "known_error": "In our tests on 80 compounds of Cu or Ag, HSE06 missed the measured gap by 0.35 eV on average, and was usually too narrow."}, "notes": ["HSE06's band edges were sought on its k-mesh, at points where the ground state's bands lie at or near their edges, and where its own levels pointed to a narrower gap. So a place that symmetry doesn't fix is usually taken from those bands, and is only rough.", "Coordinates of k are in the reciprocal axes of the conventional cell.", "The remaining notes are on the crystal's structure and ground state.", "r²SCAN binds monovalent Cu in halides too weakly against divalent Cu and the metal, by 0.3 to 0.5 eV for each Cu atom in our tests against measurement. So it makes the real CuCl, CuBr and CuI unstable, and halides with less Cu too stable."], "values": {"band_gap_eV": 2.69, "gap_type": "indirect", "valence_top_at": "Γ", "conduction_bottom_at": "near k = (0, 0, 0.45)", "least_direct_gap_eV": 2.9, "least_direct_gap_at": "near k = (0, 0, 0.36)", "band_gap_with_spin_orbit_eV": 2.68}, "structure": {"cell": {"a": 16.599, "c": 6.252}, "sites": [["Cu", "2b", "1/3", "2/3", 0], ["Cu", "6c", 0.0788, 0.9212, 0.0458], ["Cu", "6c", 0.4552, 0.5448, 0.5525], ["P", "6c", 0.1488, 0.8512, 0.1593], ["P", "6c", 0.2605, 0.7395, 0.135], ["P", "12d", 0.1675, 0.4751, 0.4238], ["S", "6c", 0.2031, 0.7969, 0.9318], ["S", "12d", 0.0702, 0.3373, 0.3515], ["Cl", "2b", "1/3", "2/3", 0.6389], ["Cl", "6c", 0.0733, 0.9267, 0.6732], ["Cl", "6c", 0.4697, 0.5303, 0.9144]], "relaxed_in": "r²SCAN", "starting_structure": "a calculated one from the Materials Project"}, "ground_state": {"method": "r²SCAN", "program": "dft", "energy_above_hull_meV_per_atom": 1, "band_gap_eV": 1.7, "magnetic_order": "none"}, "notes_on_the_results": {"notes": ["The gap with spin–orbit coupling is HSE06's, less the 0.01 eV that the coupling takes from the gap in r²SCAN on this structure."]}, "run_times": {"this_property": ["HSE06 single point with band energies (70 atoms, 3 k-points, bands at 7 k-points): 6.6 min on 32 vCPUs (Intel Xeon).", "r²SCAN+SOC single point with band energies (70 atoms, 16 k-points, with a search for the band edges over many further k-points): 8.2 min on 16 vCPUs (AMD EPYC).", "Together these used 5.7 vCPU-hours.", "Of these, the runs added for a study of the band edges with spin–orbit coupling (methods run: r²SCAN+SOC) used 2.2 vCPU-hours.", "A calculation may also rest on runs that weren't added for it."]}}